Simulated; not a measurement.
{"fragment": "CH4", "formula": "CH4", "covered_by": "CH3*, 8 in the cell, or 7.5 a nm²", "face": "Rh(211)", "about": "Part of a network of reactions for the thermal atomic layer deposition of Rh on itself. The slab was cut from the crystal at rev-vdW-DF2's lattice (a = 3.811 Å), and is 8.4 Å thick, with its lowest 50% of atoms held. It has (111) terraces three atoms wide, between (100) steps. In rev-vdW-DF2's tests of this slab with Cl, CO and an adatom, a finer k-mesh than the energies' moved an energy of adsorption by up to 0.02 eV (1.3%), a wider cell (where the site was the same) by 0.006 eV (0.4%), and more held layers by 0.03 eV (1.7%), where the percentages are of those energies' mean size. The clean slab has no moment in rev-vdW-DF2, but r²SCAN+rVV10 has a magnetic state that is 2 meV an atom lower, which isn't used.", "method": "Plane-wave PAW DFT in our DFT code. rev-vdW-DF2 made the structures and vibrations, from starts that learned potentials proposed, and r²SCAN+rVV10, optB88-vdW and RPBE are single points on those structures. optB88-vdW is close kin to rev-vdW-DF2, so their agreement shows little. RPBE has no dispersion, so it binds large fragments too weakly, to the slab and to each other. A star marks what is adsorbed. Energies are electronic, with no zero-point energy unless they say so. PET-MAD ran with D3 dispersion. The slab is Rh72, with its lowest 36 atoms held, in a cell of 1.07 nm² by 27.5 Å, with a dipole correction. Its k-mesh is 2×2 shifted for structures and 3×3 for energies, which are extrapolated from a Gaussian smearing of 0.2 eV. Each energy had a search for lower electronic states. rev-vdW-DF2's also tested for a magnet, and the other methods have spin only where it found one. In a bond or a structure the slab's atoms are marked (s) and the layer's (l), and z is from the slab's highest atom under the layer alone. Atoms count as bonded within 1.22 times the sum of their covalent radii plus 0.1 Å, and hollows of different stacking aren't told apart. Wavenumbers are with the slab held still, so by the reduced mass the stretch of a bond to one of its atoms is too low, by up to about half where that atom is much the lighter. The layer is held still too, so the stretch of a heavy atom's bond to one of its light atoms can be several times too low. The layer's copies are spectators, and whatever the equation names is added to them. Every structure has that same count, which stay whole on the slab but are arranged anew, and its energy is taken against the layer alone, as its own search arranged it, which needn't be the lowest way. What is added can squeeze the spectators into the rest of a small cell, which can cost more than on a wide face at this coverage. Only a metal atom that is added, bare or in a complex, may bond to spectators, and not if one of its ligands is their like. Any other bond to one counts as another species, and so as another step. Whether such a layer would form, or last at a process's temperature, isn't tested here.", "the_layer_alone_in_rev-vdW-DF2": {"copies_by_their_bonds": {"C to 1 Rh": 6, "C to 2 Rh; H to 1 Rh": 2}}, "known_errors": ["Against 9 binding energies of H, O and small molecules on Ru, Rh and Ir, derived from measurements, the mean absolute error was 0.33 eV (29% of the mean size) in rev-vdW-DF2, 0.49 (43%) in r²SCAN+rVV10, 0.33 (29%) in optB88-vdW and 0.29 (25%) in RPBE. In rev-vdW-DF2, all of them were too strong. RPBE's error is mostly that of NH₃ and two alkanes, which it binds too weakly or not at all. In rev-vdW-DF2, 7 differences between them of over 0.2 eV (0.61 on average) were 25% off, and 100% had the right sign. So rev-vdW-DF2 missed our pass mark (0.2 eV and 25%, with differences under 50% off and 85% right in sign). Trends between faces are barely tested. No measured case had a halogen, a precursor or a large ligand, or was on Mo or a compound.", "That check is of clean faces. Among spectators only two values were checked, water's binding among O on Ru and CO's barrier to burning among O on Rh (with 0.44 of a layer, against the measured 0.5), and the mean absolute error was 0.18 eV (20% of the mean size) in rev-vdW-DF2, 0.33 (37%) in r²SCAN+rVV10, 0.18 (21%) in optB88-vdW and 0.27 (30%) in RPBE. These are too few for a pass.", "A lower arrangement may exist. A fragment that is no step's reactant has seldom had such a start.", "Of 161 random states and tops on covered faces, a search twice as long from another seed found one lower by over 0.1 eV for 29 (18%), by 1.12 eV at most, and only a higher one for 25. It found one for 1 of the 2 that had none.", "In 14 random cases with no spin in the narrower cells, VASP's r²SCAN+rVV10 gave the saddles' heights over their two ends within 0.008 eV of this program's on average (1.0% of their mean size), and 0.04 eV at worst."], "search": "The learned potential PET-MAD relaxed 68 starts, and then 32 changes to the lowest. Another learned potential relaxed the lowest again. DFT relaxed 5 of the proposed structures.", "reaction": "CH4(g) → CH4*", "its_energy_eV": {"covered": {"rev-vdW-DF2": -0.13, "r²SCAN+rVV10": -0.13, "optB88-vdW": -0.18, "RPBE": 0.05, "range": "0.23 eV, 188% of their mean size (0.05 eV without RPBE)", "signs": "differ, but only by RPBE's"}, "clean": {"rev-vdW-DF2": -0.24, "r²SCAN+rVV10": -0.36, "optB88-vdW": -0.25, "RPBE": 0.14}}, "rise_from_the_clean_face_eV": {"rev-vdW-DF2": 0.11, "r²SCAN+rVV10": 0.23, "optB88-vdW": 0.08, "RPBE": -0.09, "range": "0.32 eV, 251% of their mean size (0.15 eV without RPBE)", "signs": "differ, but only by RPBE's"}, "in_rev-vdW-DF2": {"bonded": "it lies clear of the slab", "bonded_on_the_clean_face": "no bond to the slab", "bonds_to_the_slab_Å": "none, and the nearest contact is 4.85 Å", "own_bonds_Å": {"C1–H2": 1.1, "C1–H3": 1.1, "C1–H4": 1.1, "C1–H5": 1.1}, "bader_charge_e": -0.01, "bader_charges_e": {"C1": -0.0, "H2": -0.01, "H3": 0.0, "H4": 0.0, "H5": 0.0}, "work_function_eV": {"the_layer_alone": 4.63, "with_it": 4.62}, "wavenumbers_cm-1": "18i 12 48 72 84 103 1288 1290 1291 1506 1509 2945 3049 3054 3058", "to_the_nearest_spectators_Å": ["H3–H(l) 2.63", "H2–H(l) 2.70", "H3–H(l) 2.76"], "structure_Å": "C1 0.00 0.00 4.48; H2 0.75 0.80 4.50; H3 0.35 -0.81 3.83; H4 -0.95 0.40 4.10; H5 -0.14 -0.38 5.50; H(l) 2.03 -0.37 1.85; H(l) 1.33 2.34 2.36; H(l) -1.62 -1.46 2.02"}, "run_times": ["a search for a fragment's layers with the learned potential PET-MAD (136 atoms): 6,248 s on 16 vCPUs (AMD EPYC).", "anneals by molecular dynamics, and relaxations with a learned potential, and not DFT (104 atoms): 113 s on one shared H100.", "relaxations with a learned potential, and not DFT, 2 runs (104 to 109 atoms): 1 to 2 s each on one shared H100.", "rev-vdW-DF2 relaxation of a slab in our DFT code, 9 runs (104 to 109 atoms): 213 to 655 s each on 16 vCPUs (AMD EPYC, Intel Xeon).", "rev-vdW-DF2 single point on a slab in our DFT code, with a search for lower electronic states, 4 runs (104 to 109 atoms): 31 to 732 s each on 16 vCPUs (AMD EPYC, Intel Xeon).", "a search for a fragment's poses with the learned potential PET-MAD (77 atoms): 139 s on 16 vCPUs (Intel Xeon).", "a search for a fragment's poses among spectators with the learned potential PET-MAD (109 atoms): 370 s on 16 vCPUs (Intel Xeon).", "r²SCAN+rVV10 single point on a slab in our DFT code, with a search for lower electronic states, 2 runs (104 to 109 atoms): 201 to 257 s each on 16 vCPUs (AMD EPYC).", "optB88-vdW single point on a slab in our DFT code, with a search for lower electronic states, 2 runs (104 to 109 atoms): 70 to 96 s each on 16 vCPUs (Intel Xeon).", "RPBE single point on a slab in our DFT code, with a search for lower electronic states, 2 runs (104 to 109 atoms): 63 to 139 s each on 16 vCPUs (Intel Xeon).", "rev-vdW-DF2 force constants of an adsorbate by finite differences in our DFT code (109 atoms): 1,581 s on 16 vCPUs (Intel Xeon)."]}